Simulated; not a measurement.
{"formula": "CaAl4O7", "space_group": "C2/c", "property": "surface energy and band edges", "of": {"face": "(1 1 0)", "termination": "O, with Al at 0.11 Å beneath it as cut"}, "method": {"name": "r²SCAN on a slab, with HSE06 for the band edges that are marked so", "program": "dft", "known_error": "In our tests on ten faces, ionisation energies were on average 0.4 eV off in HSE06 and 0.8 in r²SCAN, and up to 1.1 and 1.7 too low (MgO), and seven faces' affinities 0.3 and 0.4 eV off on average, and up to 0.9 and 1.2; the surface energy is untested."}, "notes": ["The band edges are the crystal's own, and leave out the face's states in the gap.", "The cut breaks 9.7 Ca–O (2.36 to 2.93 Å) and 4.8 Al–O (1.74 Å) bonds per nm², for the two new faces together.", "The slab is bare and stoichiometric. A learned potential (PET-OMat) chose its cut and starting positions, from which r²SCAN relaxed it, with its middle held. A reconstruction may have been missed.", "The remaining notes are on the crystal's structure and ground state.", "The gap in r²SCAN is typically 20 to 30% too narrow, by our tests."], "structure": {"cell": {"a": 12.856, "b": 8.875, "c": 5.449, "beta": 106.51}, "sites": [["Ca", "4e", 0, 0.1937, 0.25], ["Al", "8f", 0.1204, 0.4405, 0.7443], ["Al", "8f", 0.1632, 0.0861, 0.8038], ["O", "4e", 0, 0.468, 0.25], ["O", "8f", 0.1153, 0.0533, 0.0689], ["O", "8f", 0.1185, 0.2549, 0.6488], ["O", "8f", 0.1929, 0.4435, 0.0809]], "relaxed_in": "r²SCAN", "starting_structure": "a measured one from the Crystallography Open Database", "slab": {"atoms": 72, "thickness_A": 21.6, "surface_cell": {"a": 5.45, "b": 7.81, "gamma": 76.5}}}, "values": {"surface_energy_J_per_m2": 1.62, "ionisation_energy_eV": 6.47, "electron_affinity_eV": 1.7, "ionisation_energy_hse06_eV": 7.26, "electron_affinity_hse06_eV": 1.43, "gap_at_face_eV": 3.51, "filled_surface_states_above_valence_top_eV": 0.68, "empty_surface_states_below_conduction_bottom_eV": 0.58, "tensile_surface_stress_averaged_over_directions_N_per_m": -0.2, "outer_atoms_move_out_from_slab_middle_A": {"O": 0.03}}, "ground_state": {"method": "r²SCAN", "program": "dft", "energy_above_hull_meV_per_atom": 2, "magnetic_order": "none"}, "run_times": {"this_property": ["The learned potential PET-OMat, first guess at the structure, which DFT may not use (24 atoms): 9 s on 4 vCPUs (Intel Xeon).", "The learned potential PET-OMat, screening and relaxations of candidate slabs, 3 runs (at most 128 atoms): from 2.3 min (1 face) to 8.3 min (15 faces) on 16 vCPUs (AMD EPYC), summing to 14 min.", "r²SCAN relaxation in a fixed cell, 6 runs (cell with vacuum): from 50 s (48 atoms, 9 k-points, 5 steps) to 7.0 min (72 atoms, 9 k-points, 33 steps) on 16 vCPUs, summing to 15 min.", "r²SCAN single point, 8 runs (cell with vacuum): from 9 s (48 atoms, 12 k-points) to 31 s (72 atoms, 9 k-points) on 16 vCPUs, summing to 2.4 min.", "r²SCAN single point, 4 runs: from 6 s (24 atoms, 45 k-points) to 16 s (48 atoms, 6 k-points, cell with vacuum) on 4 vCPUs (AMD EPYC), summing to 39 s.", "r²SCAN single point with band energies, 3 runs (72 atoms, cell with vacuum): from 52 s (12 k-points, bands at 29 k-points) to 2.1 min (9 k-points, bands at 20 k-points) on 16 vCPUs, summing to 4.5 min.", "r²SCAN single point with band energies, 2 runs (24 atoms, bands at 1 k-point): 6 s (30 k-points) and 7 s (36 k-points) on 4 vCPUs (AMD EPYC).", "HSE06 single point, 4 runs: from 60 s (24 atoms, 30 k-points) to 10 min (48 atoms, 4 k-points, cell with vacuum) on 16 vCPUs, summing to 21 min.", "Together these used 15 vCPU-hours.", "These runs were for 3 cuts of its faces together."]}}